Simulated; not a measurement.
{"formula": "C6H8ClCuN2", "space_group": "C2/c", "property": "surface energy and band edges", "of": {"face": "(2 0 -1)", "termination": "half a plane of H, with NH at 0.23 Å, C at 0.55 Å, C at 0.65 Å, C at 0.91 Å, H at 1.12 Å, CuC at 1.40 Å, 2 H at 1.54 Å, HCl at 1.67 Å, CH at 1.78 Å, C at 1.93 Å, N at 2.03 Å, N at 2.37 Å, C at 2.47 Å, CH at 2.63 Å, HCl at 2.74 Å, 2 H at 2.87 Å, CuC at 3.01 Å, H at 3.28 Å, C at 3.50 Å, C at 3.76 Å, C at 3.85 Å, NH at 4.18 Å, 4 H at 4.43 Å and NH at 4.68 Å beneath it as cut"}, "method": {"name": "r²SCAN+rVV10 on a slab, with HSE06 for the band edges that are marked so", "program": "dft", "known_error": "In our tests on ten faces, ionisation energies were on average 0.4 eV off in HSE06 and 0.8 in r²SCAN, and up to 1.1 and 1.7 too low (MgO), and seven faces' affinities 0.3 and 0.4 eV off on average, and up to 0.9 and 1.2; the surface energy is untested."}, "notes": ["The band edges are the crystal's own, and leave out the face's states in the gap.", "Layers, chains or molecules can stay where the learned potential left them, with forces under the limit, so the outer atoms' moves are unsure.", "The cut leaves half of one plane on each side, and a face that ends in a whole plane can have very different values.", "The cut breaks 2.5 N–Cu (1.96 Å) bonds per nm², for the two new faces together.", "The slab is bare and stoichiometric. A learned potential (PET-OMat) chose its cut and starting positions, from which r²SCAN+rVV10 relaxed it, with its middle held. A reconstruction may have been missed.", "The remaining notes are on the crystal's structure and ground state.", "r²SCAN binds monovalent Cu in halides too weakly against divalent Cu and the metal, by 0.3 to 0.5 eV for each Cu atom in our tests against measurement. So it makes the real CuCl, CuBr and CuI unstable, and halides with less Cu too stable.", "r²SCAN+rVV10 puts Cu's and Ag's filled d levels too high, so such a compound's gap is typically 0.6 to 1.1 eV too narrow, and can close."], "structure": {"cell": {"a": 18.705, "b": 6.97, "c": 12.394, "beta": 118.03}, "sites": [["N", "8f", 0.1305, 0.0889, 0.0436], ["N", "8f", 0.1385, 0.061, 0.7577], ["H", "8f", 0.0083, 0.2374, 0.0888], ["H", "8f", -0.007, 0.3233, 0.6074], ["H", "8f", 0.0378, 0.0787, 0.3493], ["H", "8f", 0.0816, 0.3972, 0.7406], ["H", "8f", 0.0706, 0.4462, 0.5929], ["H", "8f", 0.0851, 0.2983, 0.4173], ["H", "8f", 0.196, 0.3192, 0.1497], ["H", "8f", 0.2014, 0.189, 0.3413], ["Cu", "8f", 0.1623, 0.1529, 0.9181], ["C", "8f", 0.049, 0.1787, 0.4232], ["C", "8f", 0.0589, 0.3412, 0.6482], ["C", "8f", 0.0937, 0.0777, 0.5423], ["C", "8f", 0.0985, 0.1547, 0.6504], ["C", "8f", 0.168, 0.1835, 0.1507], ["C", "8f", 0.1714, 0.1111, 0.2559], ["Cl", "8f", 0.1996, 0.4784, 0.9585]], "relaxed_in": "r²SCAN+rVV10", "starting_structure": "a measured one from the Crystallography Open Database", "slab": {"atoms": 216, "thickness_A": 26.7, "surface_cell": {"a": 6.97, "b": 12.01, "gamma": 73.1}}}, "values": {"surface_energy_J_per_m2": 0.24, "ionisation_energy_eV": 5.11, "electron_affinity_eV": 3.62, "ionisation_energy_hse06_eV": 5.89, "electron_affinity_hse06_eV": 3.33, "gap_at_face_eV": 1.12, "filled_surface_states_above_valence_top_eV": 0.37, "tensile_surface_stress_averaged_over_directions_N_per_m": 0.0, "outer_atoms_move_out_from_slab_middle_A": {"H": {"least": -0.12, "greatest": 0.13}}}, "ground_state": {"method": "r²SCAN+rVV10", "program": "dft", "energy_above_hull_meV_per_atom": 190, "magnetic_order": "none"}, "notes_on_the_results": {"notes": ["The remaining notes are on the crystal's structure and ground state.", "Its volume ends 5% smaller than in the measured structure from which it began. The calculation leaves out thermal and zero-point expansion."]}, "run_times": {"this_property": ["The learned potential PET-OMat, first guess at the structure, which DFT may not use (72 atoms): 28 s on 4 vCPUs (AMD EPYC).", "The learned potential PET-OMat, screening and relaxations of candidate slabs, 6 runs: from 9 s (at most 128 atoms) to 16 min (at most 200 atoms, 6 faces) on 16 vCPUs, summing to 30 min.", "r²SCAN+rVV10 relaxation in a fixed cell, 9 runs (cell with vacuum): from 35 s (144 atoms, 6 k-points, 7 steps) to 4.3 min (144 atoms, 4 k-points, 22 steps) on 16 vCPUs, summing to 22 min.", "r²SCAN+rVV10 single point, 15 runs: from 10 s (144 atoms, 2 k-points, cell with vacuum) to 4.2 min (216 atoms, 6 k-points, cell with vacuum) on 16 vCPUs, summing to 15 min.", "r²SCAN+rVV10 single point with band energies, 6 runs: from 10 s (72 atoms, 30 k-points, bands at 1 k-point) to 4.2 min (216 atoms, 6 k-points, bands at 14 k-points, cell with vacuum) on 16 vCPUs, summing to 11 min.", "HSE06 single point with band energies (72 atoms, 16 k-points, bands at 1 k-point): 30 s on 32 vCPUs (AMD EPYC).", "HSE06 single point, 3 runs (144 atoms, 2 k-points, cell with vacuum): 53 s to 2.9 min each on 16 vCPUs, summing to 4.9 min.", "Together these used 22 vCPU-hours.", "These runs were for 5 cuts of its faces together."]}}